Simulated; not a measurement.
{"formula": "ZrMnSn", "space_group": "P6_3/mmc", "property": "Bader charges", "method": {"name": "r²SCAN, with Bader's analysis of the density", "program": "our DFT code", "known_error": "In our tests on over 100 crystals, our DFT code's and VASP's mean charges of an element differed by 0.01 e in the median, and by about 0.3 e at most, in perchlorates, where our DFT code's match a calculation with all the electrons."}, "notes": ["A Bader charge is not an oxidation state: in a salt it's usually smaller, and in an alloy it also counts how the atoms share the space.", "Our own script averages the atoms' charges, and gives any maximum of the density on a bond between two like atoms of a non-metal or metalloid to those atoms.", "Electrons between the atoms, as in an electride, count as an atom's unless the density has a maximum there.", "The values leave out spin–orbit coupling.", "The remaining notes are on the crystal's structure and ground state.", "r²SCAN can give a metal moments that are too large, or that the real one lacks, and can choose the wrong order.", "r²SCAN's large moments on Mn made several metals' volumes over 5% too large in our tests."], "caution": "The crystal's structure or ground state is in some doubt; see the notes after the results.", "values": {"mean_charges_e": {"Zr": 1.08, "Mn": 0.04, "Sn": -1.12}, "mean_basin_volumes_Å3": {"Zr": 16.7, "Mn": 15.9, "Sn": 26.2}}, "structure": {"cell": {"a": 4.698, "c": 6.145}, "sites": [["Zr", "2a", 0, 0, 0], ["Mn", "2c", "1/3", "2/3", 0.25], ["Sn", "2d", "1/3", "2/3", 0.75]], "relaxed_in": "r²SCAN", "starting_structure": "a calculated one from the Alexandria database"}, "ground_state": {"method": "r²SCAN", "program": "our DFT code", "energy_above_hull_meV_per_atom": 43, "magnetic_order": "ferromagnetic"}, "notes_on_the_results": {"notes": ["The remaining notes are on the crystal's structure and ground state.", "The crystal lies 43 meV per atom above another structure of this formula, one from our own calculations in space group P-62m."]}, "run_times": {"this_property": ["Our DFT code, r²SCAN single point with Bader charges (6 atoms, 968 k-points, spin-polarised): 61 s on 4 vCPUs (Intel Xeon)."]}}